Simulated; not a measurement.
{"formula": "C15H12N2O6", "space_group": "P-1", "property": "relaxed structure and formation energy", "method": {"name": "r²SCAN+rVV10", "program": "dft", "known_error": "On molecular and organic crystals with hydrogen in our tests, none with a Hubbard U, it put 14 formation energies 0.1 eV per atom below their measured enthalpies, and made volumes 5% too small, on average. Its competing phases and elements may have used any of our builds. Put on one zero, their energies agreed within 0.13 meV per atom in nine of ten, but about one magnetic run in fifty ended in another state."}, "notes": ["The hull is built from a list of measured and predicted phases of these elements, in the same method. Most of those were relaxed by a learned potential and then loosely by DFT, which in a few left the potential's cell as it was.", "The formation energy leaves out zero-point energy, which matters with so much hydrogen.", "The cohesive energy is relative to free atoms, and not to free molecules.", "An organic compound can lie far above the hull and still keep, since its bonds change only over high barriers.", "The groups are judged by their atoms' distances, and leave out bonds to metals.", "A label such as C1 counts that element's sites, in the structure's order.", "The formation energy is relative to graphite, H₂ molecules, O₂ molecules and N₂ molecules.", "Our list of phases has no other structure of this formula, so none was compared.", "In a crystal of molecules, the gap in r²SCAN+rVV10 was typically 35 to 45% narrower than by G₀W₀ in our tests."], "values": {"formation_energy_eV_per_atom": -0.236, "energy_above_hull_meV_per_atom": 339, "cohesive_energy_eV_per_atom": 5.1, "band_gap_eV": 2.92, "gap_is_direct": true, "least_direct_gap_eV": 2.92, "density_g_per_cm3": 1.63, "volume_Å3_per_atom": 9.21, "magnetic_order": "none", "covalent_groups_of_non_metals_per_formula_unit": {"C15H12N2O6": 1}, "dimensions_of_bonding": 0, "is_polar": false, "nearest_neighbours_Å": {"C–H": 1.08, "C–O": 1.21, "O–N": 1.23, "C–C": 1.38, "C–N": 1.4}, "neighbours": {"C1 and C6": "2 H at 1.08 to 1.09 Å (107 to 118° apart) and 2 C at 1.48 to 1.53 Å (C–C–C 62 to 112°)", "C2": "2 O at 1.21 and 1.33 Å (121° apart) and 1 C at 1.52 Å", "C3": "1 N at 1.46 Å and 3 C (1 at 1.50, 1 at 1.52 and 1 at 1.53 Å)", "C4": "1 H at 1.09 Å and 3 C (1 at 1.48, 1 at 1.50 and 1 at 1.53 Å)", "C5, C8, C11 and C13": "1 H at 1.08 Å and 2 C at 1.38 to 1.40 Å (C–C–C 117 to 121°)", "C7 and C10": "1 O at 1.21 Å, 1 N at 1.40 Å and 1 C at 1.48 Å", "C9 and C14": "3 C at 1.38 to 1.48 Å", "C12": "2 H at 1.09 Å (107° apart), 1 O at 1.45 Å and 1 C at 1.53 Å (O–C–C 115°)", "C15": "1 H at 1.09 Å, 1 N at 1.46 Å and 2 C at 1.53 Å", "H1, H2, H3, H4, H5, H6, H7, H8, H9, H10, H11 and H12": "1 C at 1.08 to 1.09 Å", "O1, O2 and O4": "1 C at 1.21 Å", "O3": "2 C at 1.33 and 1.45 Å (120° apart)", "O5 and O6": "1 N at 1.23 Å", "N1": "2 O at 1.23 Å (124° apart) and 1 C at 1.46 Å", "N2": "3 C (2 at 1.40 and 1 at 1.46 Å)"}, "lowest_mixture_of_other_formulas": [{"formula": "(NH4)4(CO3)(HCO3)2·H2O", "space_group": "Fmm2", "share_of_atoms": 0.529, "formation_energy_eV_per_atom": -0.915, "structure_is_from": "the Materials Project"}, {"formula": "C", "share_of_atoms": 0.386}, {"formula": "H2O", "space_group": "R-3", "share_of_atoms": 0.086, "formation_energy_eV_per_atom": -1.067, "structure_is_from": "the Materials Project"}], "energy_above_that_mixture_meV_per_atom": 339}, "structure": {"cell": {"a": 6.598, "b": 8.084, "c": 12.836, "alpha": 76.11, "beta": 78.27, "gamma": 79.93}, "sites": [["C", "2i", 0.0546, 0.2683, 0.0206], ["C", "2i", 0.0578, 0.107, 0.2236], ["C", "2i", 0.1503, 0.1283, 0.1036], ["C", "2i", 0.2618, 0.2829, 0.0429], ["C", "2i", 0.2718, 0.6934, 0.4665], ["C", "2i", 0.284, 0.4027, 0.1119], ["C", "2i", 0.2824, 0.4936, 0.3349], ["C", "2i", 0.3066, 0.2797, 0.6362], ["C", "2i", 0.3651, 0.6121, 0.3825], ["C", "2i", 0.3758, 0.484, 0.7495], ["C", "2i", 0.3952, 0.7872, 0.5006], ["C", "2i", 0.3978, 0.1392, 0.2522], ["C", "2i", 0.3979, 0.2002, 0.5495], ["C", "2i", 0.4289, 0.3746, 0.668], ["C", "2i", 0.4386, 0.3202, 0.1896], ["H", "2i", 0.0499, 0.2355, 0.9444], ["H", "2i", 0.0793, 0.6519, 0.9449], ["H", "2i", 0.1132, 0.6793, 0.5072], ["H", "2i", 0.1326, 0.4405, 0.1589], ["H", "2i", 0.1459, 0.2711, 0.6748], ["H", "2i", 0.3372, 0.5209, 0.0599], ["H", "2i", 0.3042, 0.1294, 0.52], ["H", "2i", 0.3275, 0.8479, 0.5688], ["H", "2i", 0.3959, 0.2516, 0.983], ["H", "2i", 0.4028, 0.6976, 0.8559], ["H", "2i", 0.4679, 0.0464, 0.2017], ["H", "2i", 0.4691, 0.1037, 0.325], ["O", "2i", 0.1099, 0.4497, 0.3549], ["O", "2i", 0.1218, 0.9164, 0.743], ["O", "2i", 0.1799, 0.1195, 0.2914], ["O", "2i", 0.2155, 0.5047, 0.8135], ["O", "2i", 0.2563, 0.8377, 0.1453], ["O", "2i", 0.2902, 0.9651, 0.9746], ["N", "2i", 0.2375, 0.966, 0.0717], ["N", "2i", 0.4482, 0.4358, 0.2592]], "relaxed_in": "r²SCAN+rVV10", "before_relaxation": {"source": "a measured one from the Crystallography Open Database", "space_group": "P-1", "cell": {"a": 6.699, "b": 8.18, "c": 13.025, "alpha": 76.38, "beta": 78.07, "gamma": 80.07}, "sites": [["C", "2i", 0.055, 0.2663, 0.0254], ["C", "2i", 0.0621, 0.1078, 0.2238], ["C", "2i", 0.1512, 0.1302, 0.1065], ["C", "2i", 0.2598, 0.2833, 0.0471], ["C", "2i", 0.2734, 0.69, 0.4653], ["C", "2i", 0.2812, 0.4016, 0.1146], ["C", "2i", 0.2815, 0.4926, 0.3358], ["C", "2i", 0.3156, 0.2812, 0.6369], ["C", "2i", 0.3633, 0.6097, 0.3831], ["C", "2i", 0.3826, 0.4824, 0.7494], ["C", "2i", 0.393, 0.7846, 0.4979], ["C", "2i", 0.3985, 0.1436, 0.2509], ["C", "2i", 0.4059, 0.2014, 0.5518], ["C", "2i", 0.4343, 0.3754, 0.668], ["C", "2i", 0.4348, 0.323, 0.1899], ["H", "2i", 0.0505, 0.2388, 0.956], ["H", "2i", 0.0653, 0.6568, 0.9476], ["H", "2i", 0.1345, 0.6813, 0.4989], ["H", "2i", 0.1453, 0.4322, 0.1574], ["H", "2i", 0.1778, 0.2707, 0.6719], ["H", "2i", 0.3272, 0.507, 0.0674], ["H", "2i", 0.3276, 0.1363, 0.5276], ["H", "2i", 0.3353, 0.8406, 0.5554], ["H", "2i", 0.3806, 0.2619, 0.9901], ["H", "2i", 0.4267, 0.688, 0.8566], ["H", "2i", 0.4581, 0.0635, 0.2029], ["H", "2i", 0.4731, 0.113, 0.3124], ["O", "2i", 0.1113, 0.4493, 0.3553], ["O", "2i", 0.1147, 0.9162, 0.7416], ["O", "2i", 0.1832, 0.1218, 0.291], ["O", "2i", 0.2252, 0.5007, 0.8138], ["O", "2i", 0.2539, 0.8416, 0.1465], ["O", "2i", 0.289, 0.9682, 0.9776], ["N", "2i", 0.2372, 0.968, 0.0737], ["N", "2i", 0.4441, 0.4365, 0.2593]]}}, "measured": ["Measured at 100 K: a = 6.699 Å, b = 8.180 Å, c = 13.025 Å, α = 76.38°, β = 78.07° and γ = 80.07° (Vanier et al., Organic letters, 2010; COD 1503380). The relaxed volume is 4.2% smaller. In the measured cell, the relaxed fractional coordinates put every atom but H within 0.07 Å of its measured place, and every H within 0.23 Å. A measured place of H is often rough, above all where it was found with X-rays, which hardly see H and put it too near the atom that it is bonded to."], "notes_on_the_results": {"notes": ["DFT reaches this structure both by itself and after a learned potential has taken the relaxation's first steps. No distortion of lower symmetry was looked for, except any that an order of spins or orbitals brings, so the crystal may be unstable against one.", "The strongest bonds, judged by their lengths, form separate C₁₅H₁₂O₆N₂ groups, and the shortest contact between those is H–H at 2.20 Å. Between atoms other than H it is C–O at 2.99 Å.", "No moments survive from a start with parallel spins.", "The band gap is direct, at the zone-boundary point k = (0, 0.5, 0). Here k is in the reciprocal axes of the conventional cell."]}, "run_times": {"relaxation_and_ground_state": ["The learned potential PET-MAD, first guess at the structure, which DFT may not use (70 atoms): 45 s on 4 vCPUs (Intel Xeon).", "r²SCAN+rVV10 single point, 2 runs (70 atoms, 18 k-points, spin-polarised): 13 to 26 s each on 16 vCPUs.", "r²SCAN+rVV10 relaxation, 5 runs (70 atoms): from 10 s (18 k-points, 2 steps) to 72 s (12 k-points, 13 steps) on 16 vCPUs, summing to 3.4 min.", "r²SCAN+rVV10 single point with band energies, 3 runs (70 atoms, 18 k-points): from 21 s (bands at 93 k-points) to 48 s (bands at 60 k-points) on 16 vCPUs, summing to 1.7 min.", "Together these used 96 vCPU-minutes."]}}